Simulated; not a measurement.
{"formula": "BaMg2Sb2", "space_group": "I4/mmm", "property": "spin–orbit splittings at the band edges", "method": {"name": "r²SCAN with spin–orbit coupling", "program": "dft", "known_error": "In our tests on 11 semiconductors with no atom heavier than tellurium, r²SCAN's split-off energies were typically 5% under the measured ones (in Carrier and Wei, arXiv:cond-mat/0403409), while its gaps are usually too narrow, and its spin splittings have had only one test against measurement (Sakano et al., arXiv:1205.3005)."}, "notes": ["The bands, and so the gap, were made self-consistent with spin–orbit coupling, with no atom moved.", "The crystal has an inversion, which with time reversal keeps every level twofold, so no band's spins are split.", "Coordinates of k are in the reciprocal axes of the conventional cell.", "The remaining notes are on the crystal's structure and ground state.", "Without spin–orbit coupling, a narrow gap in r²SCAN+rVV10 of a compound of Sb, Te, Hg or Tl can be too wide as well as too narrow."], "values": {"r²SCAN_gap_without_the_coupling_eV": 0.71, "r²SCAN_gap_with_the_coupling_eV": 0.64, "valence_top_at": "Γ", "conduction_bottom_at": "zone-boundary point k = (0, 0, 1)", "valence_spin_splitting_meV": 0, "valence_spin_splitting_coefficient_α_eV_Å": 0, "conduction_spin_splitting_meV": 0, "conduction_spin_splitting_coefficient_α_eV_Å": 0}, "structure": {"cell": {"a": 4.55, "c": 14.722}, "sites": [["Ba", "2a", 0, 0, 0], ["Mg", "4d", 0, 0.5, 0.25], ["Sb", "4e", 0, 0, 0.3685]], "relaxed_in": "r²SCAN+rVV10", "starting_structure": "a calculated one from the Open Quantum Materials Database"}, "ground_state": {"method": "r²SCAN+rVV10", "program": "dft", "energy_above_hull_meV_per_atom": 37, "magnetic_order": "none"}, "notes_on_the_results": {"notes": ["Without the coupling, neither edge is a threefold level that lies clear of the other bands, so no split-off energy is given.", "The remaining notes are on the crystal's structure and ground state.", "The crystal lies 37 meV per atom above another structure of this formula, a measured one (COD 7221202) in space group P-3m1."]}, "run_times": {"this_property": ["r²SCAN single point, 2 runs (5 atoms): 5 s (75 k-points) and 7 s (243 k-points) on 4 vCPUs (AMD EPYC).", "r²SCAN single point with band energies, 4 runs (5 atoms, 147 k-points): from 6 s (bands at 20 k-points) to 12 s (bands at 89 k-points) on 4 vCPUs (AMD EPYC), summing to 31 s.", "r²SCAN+SOC single point with band energies (5 atoms, 100 k-points, with a search for the band edges over many further k-points): 10 s on 16 vCPUs (AMD EPYC).", "Together these used 5.5 vCPU-minutes."]}}